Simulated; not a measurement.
{"material": "amorphous SiO₂/largely crystalline HfO₂ with an oxide layer of 50% Al and 50% Sn", "family": "dipole layers between amorphous silica and largely crystalline hafnia", "design": {"dopant": "Al", "codopant": "Sn", "share": 50}, "added_cations_1e14_per_cm2": {"Al": 3.63, "Sn": 3.63}, "method": "Learned potentials made this structure. NEP89 quenched the two films, and PET-MAD relaxed them, and then, with every mass set to 25 u, melted the middle of the stack at 5000 K, held it at 3200 K for 4.5 ps, cooled it to 1400 K in 9 ps and then to 100 K, and relaxed it. r²SCAN at 500 eV (PAW, Γ point, dipole correction) then relaxed it for up to 12 steps, towards 0.12 eV/Å. Atoms tagged 0 stayed where the potentials put them, and those tagged 2 moved as one body. The undoped stacks' and crystalline oxides' values were calculated beforehand in the DFT code, with the same PAW files. A threshold shift is the vacuum step of a blank, which is the same stack with a layer of HfO₂, less this stack's.", "check_against_measurements": "This method missed its check: for six elements, differences between mean shifts were 0.32 V off, where 0.25 was allowed and predicting no change gives 0.44. That supports a large change's direction, and not its size. The other quantities are unchecked. Measured with Al alone, in other stacks: +40 mV for each 10¹⁴/cm² (Suarez-Segovia et al., IEEE Electron Device Letters), and +0.12 V for 0.56 nm of its oxide (Zheng et al., IEEE Transactions on Electron Devices, 2022). No measured shift was compared for Sn.", "limits": "There is no silicon channel, gate metal or fixed charge, and the layer was put at the interface by hand. The potentials have no explicit long-range electrostatics. PET-MAD's energies favour large dipoles more than r²SCAN's do, so it probably exaggerates differences between layers. The slab's free faces can set its gap. The melt's height is fixed by an assumed volume for each oxide, which the added thickness mostly repeats.", "note": "This is one small glass. Its step scatters from glass to glass by 0.6 to 1.2 V, depending on the layer, so only the mean of many is a prediction. A state's shares are as the DFT code divides it among the atoms, and another division would give other shares.", "zero_of_the_shifts": "The blank only adds HfO₂ to HfO₂, which should shift nothing, yet its vacuum step lies 0.26 ± 0.05 V from that of the stack with no layer, for an unknown cause. So the zero of these shifts is unsure by about that much, and those from the blank were mostly more negative than the measured ones.", "threshold_shift_of_all_cells_V": {"mean": 0.034, "standard_error": 0.079, "cells": 118, "mean_from_the_stack_with_no_layer": 0.298}, "r2SCAN": {"vacuum_step_hafnia_less_silica_eV": -2.967, "slab_gap_eV": 3.402, "highest_filled_state_shares": {"Si": 0.02, "O": 0.96, "Hf": 0.01, "Sn": 0.01, "Al": 0.0}, "lowest_empty_state_shares": {"Si": 0.02, "O": 0.58, "Hf": 0.16, "Sn": 0.23, "Al": 0.02}, "threshold_shift_V": 0.565, "largest_force_left_eV_per_angstrom": 0.09, "dopants": {"Al": {"effective_coordination_number": 4.18, "oxygen_bond_angstrom": 1.789, "share_of_its_oxygens_on_Si": 0.12, "share_of_its_oxygens_on_Hf": 0.94}, "Sn": {"effective_coordination_number": 5.25, "oxygen_bond_angstrom": 2.039, "share_of_its_oxygens_on_Si": 0.2, "share_of_its_oxygens_on_Hf": 0.8}}, "Si_O_Si_bridges": 44, "oxygens_on_one_Si": 8, "O_O_bonds": 0}, "structure_from_the_learned_potentials": {"cell_angstrom": [10.5, 10.5, 29.0], "elements": "Si O O O O O Si Si Si O O Si O O O O Si O Si O O Si Si O O O Si O O Si O O Si Si O Si O Si O O Si Si Si O O O O O Si O O O O O O O O O Si O O O Si O Si O Si O O O Si O Hf Hf Hf O O O O O O O O O O O O Hf Hf Hf O O Hf Hf Hf O Hf Hf O Hf Hf O O O O O Hf O O O Hf Hf O Hf O O O Hf O Hf O O O O O O O O Hf O O O O O O Hf Hf Hf O Hf O O O O O O O Sn O O Al O Sn Sn O Al O O O Al O O Al O Sn O", "tags": "1110001011101001010110000001010001111000110010010101001010110110100101012222112221122111111211222121212111221111211122122111122222122121222111221111111111111111111111", "positions_angstrom": [[10.0, 6.373, 11.023], [9.177, 5.519, 9.874], [4.186, 10.288, 9.752], [1.648, 9.165, 5.644], [3.771, 7.743, 5.266], [7.476, 1.032, 5.907], [3.203, 2.612, 12.554], [8.667, 5.42, 8.32], [4.715, 4.773, 14.225], [3.883, 3.442, 13.781], [6.116, 4.063, 10.666], [5.131, 8.196, 6.053], [10.398, 9.897, 12.57], [7.151, 5.95, 8.2], [3.136, 3.356, 7.209], [5.931, 6.708, 10.922], [9.757, 3.975, 6.297], [9.141, 6.131, 12.36], [4.71, 3.02, 7.181], [4.251, 2.377, 11.329], [1.991, 4.31, 9.367], [0.182, 9.459, 6.26], [2.316, 7.725, 5.962], [6.136, 0.165, 7.929], [9.752, 8.157, 5.922], [8.655, 4.036, 7.486], [6.038, 0.501, 6.369], [0.141, 7.653, 14.287], [9.465, 2.635, 5.492], [2.188, 4.744, 10.92], [4.958, 1.707, 6.243], [1.26, 6.576, 5.543], [10.224, 6.617, 6.107], [3.475, 9.136, 10.672], [3.737, 6.076, 14.307], [5.461, 2.629, 10.289], [7.524, 6.746, 14.763], [5.891, 5.716, 7.211], [1.317, 1.88, 8.51], [0.708, 3.971, 7.014], [5.811, 10.455, 9.5], [5.353, 5.29, 11.422], [0.189, 0.71, 8.669], [9.818, 6.382, 7.679], [6.9, 8.361, 12.733], [0.458, 9.828, 7.836], [9.933, 0.17, 5.544], [6.351, 1.27, 10.317], [9.016, 1.282, 6.26], [10.392, 0.202, 10.153], [6.062, 6.858, 6.037], [1.963, 9.434, 11.056], [9.345, 1.273, 7.881], [4.539, 5.926, 8.102], [3.481, 7.716, 9.875], [2.402, 7.455, 7.572], [10.181, 7.994, 10.704], [9.585, 5.311, 5.369], [0.334, 9.442, 11.1], [3.731, 5.241, 11.157], [4.741, 8.423, 7.624], [2.581, 8.968, 14.519], [6.994, 8.2, 14.337], [5.104, 2.772, 8.725], [5.978, 8.242, 11.434], [5.697, 9.625, 5.546], [1.774, 3.389, 8.08], [1.055, 5.86, 11.189], [5.662, 4.224, 6.611], [1.979, 3.472, 11.903], [3.788, 7.325, 8.379], [6.51, 9.149, 10.183], [4.422, 4.539, 23.294], [7.922, 9.792, 23.313], [6.172, 1.875, 22.198], [7.922, 0.76, 21.92], [0.796, 5.216, 14.247], [4.748, 6.779, 18.23], [6.174, 8.497, 23.682], [4.423, 3.286, 21.71], [7.926, 8.541, 21.727], [5.573, 4.44, 15.588], [2.606, 9.799, 19.182], [6.17, 5.686, 23.727], [6.169, 0.441, 23.734], [4.262, 1.782, 18.254], [0.905, 6.982, 18.412], [1.746, 0.575, 14.73], [6.059, 0.738, 18.439], [4.542, 8.509, 19.527], [6.195, 9.867, 19.901], [4.422, 0.759, 21.912], [9.552, 6.018, 18.256], [0.934, 3.338, 19.566], [4.421, 9.793, 23.309], [0.922, 0.76, 21.913], [0.922, 4.541, 23.3], [7.785, 3.526, 19.53], [4.424, 8.539, 21.726], [2.005, 6.803, 14.899], [7.92, 4.539, 23.298], [2.788, 4.529, 19.182], [2.672, 0.443, 23.73], [8.235, 9.257, 14.665], [4.864, 9.612, 17.766], [2.871, 0.294, 16.428], [2.674, 7.129, 22.207], [9.668, 3.247, 23.673], [9.963, 9.848, 19.117], [1.21, 1.615, 18.395], [4.376, 3.289, 19.658], [0.532, 4.048, 15.88], [9.675, 8.5, 23.683], [7.996, 8.782, 19.523], [9.594, 2.089, 19.918], [2.192, 5.251, 16.361], [7.922, 6.015, 21.914], [9.671, 1.878, 22.202], [5.978, 4.641, 19.596], [9.673, 7.13, 22.208], [2.674, 5.688, 23.728], [2.814, 7.384, 20.032], [7.684, 10.157, 17.765], [9.617, 7.503, 20.08], [2.68, 2.25, 20.202], [2.673, 3.248, 23.665], [0.917, 3.287, 21.716], [9.673, 0.442, 23.734], [2.672, 1.876, 22.196], [7.921, 3.287, 21.713], [7.17, 1.704, 15.337], [9.672, 5.688, 23.728], [0.924, 6.012, 21.914], [7.827, 7.299, 18.211], [0.922, 8.538, 21.726], [8.437, 0.421, 16.008], [0.922, 9.794, 23.309], [6.173, 7.13, 22.206], [6.171, 3.245, 23.667], [1.0, 8.55, 19.649], [6.158, 2.069, 20.103], [7.684, 4.89, 17.804], [4.423, 6.012, 21.909], [2.672, 8.5, 23.68], [5.718, 8.751, 15.147], [7.065, 2.471, 17.875], [6.254, 7.365, 20.094], [3.982, 9.11, 15.974], [8.954, 4.037, 15.08], [10.362, 10.437, 15.182], [6.404, 6.159, 18.66], [9.466, 1.666, 17.073], [7.284, 3.572, 16.11], [9.342, 6.012, 14.326], [9.908, 6.066, 16.327], [9.907, 9.182, 14.031], [9.434, 4.67, 19.836], [1.329, 2.372, 15.338], [4.508, 8.818, 11.888], [10.062, 1.02, 18.552], [0.307, 4.209, 17.897], [2.772, 7.694, 16.688], [2.758, 0.778, 18.171], [2.686, 1.202, 13.12], [2.766, 6.18, 18.04], [5.717, 5.115, 12.99]]}, "structure_after_r2SCAN": {"cell_angstrom": [10.5, 10.5, 29.0], "elements": "Si O O O O O Si Si Si O O Si O O O O Si O Si O O Si Si O O O Si O O Si O O Si Si O Si O Si O O Si Si Si O O O O O Si O O O O O O O O O Si O O O Si O Si O Si O O O Si O Hf Hf Hf O O O O O O O O O O O O Hf Hf Hf O O Hf Hf Hf O Hf Hf O Hf Hf O O O O O Hf O O O Hf Hf O Hf O O O Hf O Hf O O O O O O O O Hf O O O O O O Hf Hf Hf O Hf O O O O O O O Sn O O Al O Sn Sn O Al O O O Al O O Al O Sn O", "tags": "1110001011101001010110000001010001111000110010010101001010110110100101012222112221122111111211222121212111221111211122122111122222122121222111221111111111111111111111", "positions_angstrom": [[9.989, 6.378, 11.024], [9.171, 5.52, 9.881], [4.171, 10.284, 9.743], [1.648, 9.165, 5.644], [3.771, 7.743, 5.266], [7.476, 1.032, 5.907], [3.181, 2.631, 12.55], [8.667, 5.42, 8.32], [4.696, 4.778, 14.23], [3.866, 3.447, 13.79], [6.091, 4.068, 10.683], [5.131, 8.196, 6.053], [10.39, 9.894, 12.574], [7.151, 5.95, 8.2], [3.136, 3.356, 7.209], [5.92, 6.722, 10.953], [9.757, 3.975, 6.297], [9.15, 6.137, 12.382], [4.71, 3.02, 7.181], [4.22, 2.39, 11.327], [1.989, 4.306, 9.375], [0.182, 9.459, 6.26], [2.316, 7.725, 5.962], [6.136, 0.165, 7.929], [9.752, 8.157, 5.922], [8.655, 4.036, 7.486], [6.038, 0.501, 6.369], [0.119, 7.682, 14.318], [9.465, 2.635, 5.492], [2.174, 4.756, 10.917], [4.958, 1.707, 6.243], [1.26, 6.576, 5.543], [10.224, 6.617, 6.107], [3.46, 9.134, 10.662], [3.716, 6.076, 14.362], [5.44, 2.634, 10.289], [7.517, 6.768, 14.783], [5.891, 5.716, 7.211], [1.317, 1.88, 8.51], [0.708, 3.971, 7.014], [5.797, 10.46, 9.494], [5.335, 5.3, 11.429], [0.189, 0.71, 8.669], [9.818, 6.382, 7.679], [6.867, 8.395, 12.761], [0.458, 9.828, 7.836], [9.933, 0.17, 5.544], [6.319, 1.27, 10.332], [9.016, 1.282, 6.26], [10.389, 0.204, 10.157], [6.062, 6.858, 6.037], [1.951, 9.421, 11.064], [9.345, 1.273, 7.881], [4.539, 5.926, 8.102], [3.481, 7.711, 9.879], [2.402, 7.455, 7.572], [10.158, 7.999, 10.71], [9.585, 5.311, 5.369], [0.324, 9.442, 11.096], [3.714, 5.256, 11.177], [4.741, 8.423, 7.624], [2.567, 8.994, 14.551], [6.979, 8.22, 14.359], [5.104, 2.772, 8.725], [5.958, 8.26, 11.446], [5.697, 9.625, 5.546], [1.774, 3.389, 8.08], [1.045, 5.873, 11.192], [5.662, 4.224, 6.611], [1.956, 3.497, 11.919], [3.788, 7.325, 8.379], [6.496, 9.159, 10.196], [4.409, 4.613, 23.326], [7.909, 9.866, 23.345], [6.159, 1.949, 22.23], [7.909, 0.834, 21.952], [0.782, 5.229, 14.289], [4.724, 6.823, 18.266], [6.161, 8.571, 23.714], [4.41, 3.36, 21.742], [7.913, 8.615, 21.759], [5.56, 4.444, 15.593], [2.597, 9.848, 19.204], [6.157, 5.76, 23.759], [6.156, 0.514, 23.766], [4.243, 1.817, 18.296], [0.898, 7.002, 18.486], [1.738, 0.594, 14.738], [6.047, 0.782, 18.464], [4.526, 8.565, 19.548], [6.174, 9.926, 19.934], [4.409, 0.833, 21.944], [9.537, 6.063, 18.269], [0.929, 3.399, 19.591], [4.409, 9.867, 23.341], [0.909, 0.834, 21.945], [0.909, 4.614, 23.332], [7.775, 3.582, 19.56], [4.412, 8.613, 21.758], [1.984, 6.827, 14.927], [7.908, 4.613, 23.33], [2.768, 4.581, 19.215], [2.659, 0.517, 23.762], [8.222, 9.277, 14.688], [4.861, 9.648, 17.786], [2.864, 0.32, 16.454], [2.661, 7.203, 22.239], [9.656, 3.321, 23.705], [9.964, 9.903, 19.131], [1.207, 1.671, 18.437], [4.364, 3.338, 19.691], [0.519, 4.05, 15.913], [9.662, 8.573, 23.715], [7.982, 8.838, 19.538], [9.578, 2.136, 19.94], [2.156, 5.287, 16.41], [7.91, 6.088, 21.946], [9.658, 1.952, 22.234], [5.965, 4.697, 19.631], [9.661, 7.204, 22.24], [2.661, 5.762, 23.76], [2.801, 7.445, 20.076], [7.684, 10.209, 17.804], [9.602, 7.581, 20.115], [2.673, 2.315, 20.24], [2.66, 3.322, 23.697], [0.905, 3.361, 21.748], [9.66, 0.516, 23.766], [2.659, 1.95, 22.228], [7.909, 3.361, 21.745], [7.151, 1.714, 15.392], [9.659, 5.762, 23.76], [0.911, 6.086, 21.946], [7.806, 7.347, 18.247], [0.91, 8.612, 21.758], [8.445, 0.44, 16.022], [0.909, 9.868, 23.341], [6.16, 7.204, 22.238], [6.158, 3.319, 23.699], [0.984, 8.602, 19.678], [6.146, 2.125, 20.135], [7.666, 4.933, 17.829], [4.411, 6.086, 21.941], [2.659, 8.574, 23.712], [5.712, 8.76, 15.201], [7.047, 2.524, 17.908], [6.24, 7.422, 20.12], [3.968, 9.131, 15.998], [8.94, 4.069, 15.135], [10.349, 10.475, 15.177], [6.385, 6.208, 18.687], [9.465, 1.696, 17.084], [7.266, 3.595, 16.131], [9.335, 6.036, 14.344], [9.908, 6.129, 16.355], [9.891, 9.207, 14.037], [9.409, 4.736, 19.876], [1.341, 2.376, 15.412], [4.486, 8.832, 11.891], [10.056, 1.076, 18.573], [0.268, 4.239, 17.929], [2.748, 7.736, 16.726], [2.743, 0.822, 18.181], [2.653, 1.229, 13.13], [2.751, 6.227, 18.07], [5.694, 5.128, 13.003]]}, "run_times": ["melt and quench of 2 cells with the learned potential PET-MAD, 64 runs (166 atoms): 2,218 to 4,771 s each on 4 vCPUs (AMD EPYC, Intel Xeon).", "r²SCAN relaxation, 128 runs (166 atoms): 93 to 1,556 s each on 16 vCPUs (AMD EPYC, Intel Xeon).", "HSE06 single point, 4 runs (166 atoms): 420 to 564 s each on 16 vCPUs (AMD EPYC)."]}